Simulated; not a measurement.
{"material": "amorphous Al₀.₉Ga₀.₁O₁.₅ on InGaP₂", "family": "amorphous insulators on silicon, germanium and other cubic channels", "design": {"channel": "InGaP2", "host": "Al", "guest": "Ga", "share": 0.1, "nitrogen": 0}, "what": "one periodic stack of amorphous Al₀.₉Ga₀.₁O₁.₅ and InGaP₂(001), with two interfaces", "formula": "Al56Ga30In24O105P40", "method": "A stack is periodic, with two abrupt interfaces on InGaP₂(001), and has no native oxide, interlayer, hydrogen or fixed charge. Both of the channel's faces end in Ga and In. The insulator has just enough extra anions to take the electrons of the faces' cut bonds. The channel is an unstrained, ordered cell of eight atoms, and not a random alloy. The insulator was melted and quenched between the faces by the learned potential PET-MAD, with every mass set to 25 u, under restraints that keep the channel whole, its back bonds free of anions, the anions apart and the film unpolarised. Then r²SCAN relaxed it for up to about eight steps at one k-point, with the channel's inner planes held, and lined up the two sides by the potentials at their atoms. The insulator's edges are medians over 6 cells of the glass alone, which PET-MAD quenched and r²SCAN relaxed. They are from PBE0 with 1/ε∞ of exact exchange, in one snapshot of PET-MAD's zero-point and 300 K vibrations. The channel's edges are HSE06's at r²SCAN's lattice, with the valence edge raised as spin–orbit coupling raises r²SCAN's. The code is our DFT code, but for the channel's lattice and spin–orbit shift and the glass's ε∞, which are VASP's.", "check_against_measurements": {"summary": "This method failed its check, against internal photoemission from one group on 12 channels and photoemission from seven groups on silicon. Between channels, a change in the insulator's conduction edge over the channel's valence edge was 0.68 eV off (root mean square), where 0.5 was allowed and predicting no change gives 0.70. A change of insulator was 0.69 eV off for electrons, against 0.64, and 0.87 for holes, against 0.92. Without silica, both were about twice as far off as predicting no change. Against internal photoemission, the conduction edges of insulators other than silica lay 0.5 eV too low on silicon, on average, and 0.5 eV too high on germanium. Barriers for holes were 0.7 eV too high on average, and Al₂O₃'s and HfO₂'s on silicon 0.9 to 2.3 eV too high. Nine of the alloy channels weren't compared, SiGe among them. The channel's gap, which the barrier for electrons subtracts, is unchecked, as are the density, the permittivity and the bonds.", "properties": {}}, "caveats": ["The potential feels no long-range field, and it sets where the ions near the interface end up, and so the interface's dipole. Melting eight pairs again in r²SCAN moved their mean barriers by up to 0.7 eV, and the standard errors leave that out.", "A stack has a gap if r²SCAN gives it over 0.3 eV at its one k-point. The others are averaged in, and the mean is unsound if they are the majority.", "By our own rule, a cell is partly crystallised if its cations' strongest Bragg peak is over half a perfect crystal's. Glassy ones have 0.15 to 0.4 of it, and some lie between.", "The hybrid's gaps of these glasses can miss those of real films by about 2 eV either way. Silica's is 9.9 eV against a measured 8.9 (Afanas'ev and Stesmans, 2000)."], "this_stack": {"electron_barrier_ev": 1.863, "hole_barrier_ev": 3.195, "r2scan_gap_at_one_k_point_ev": 1.837}, "mean_of_all_stacks": {"electron_barrier_ev": 1.693, "hole_barrier_ev": 3.363, "percent_with_a_gap": 100.0}, "partly_crystallised": false, "strongest_bragg_peak_of_the_cations": 0.18, "mean_atom_of_the_channel_faces": {"bonds_to_insulator_anions": 2.375, "bonds_to_insulator_cations": 0.5, "bonds_along_the_face": 0.0, "share_with_under_four_bonds": 0.0}, "largest_force_left_ev_angstrom": 0.068, "quench_ps": 13.8, "structure_from_learned_potential": {"lattice_angstrom": [[11.355, 0.0, 0.0], [0.0, 11.355, 0.0], [0.0, 0.0, 31.44]], "sites_fractional": [["Ga", 0.0308, 0.0185, 0.4478], ["In", 0.2576, 0.2565, 0.4617], ["Ga", 0.0081, 0.4951, 0.4435], ["In", 0.2291, 0.7254, 0.4582], ["Ga", 0.505, 0.0018, 0.4472], ["In", 0.7625, 0.2574, 0.4639], ["Ga", 0.5034, 0.4816, 0.4444], ["In", 0.7667, 0.7925, 0.4671], ["P", 0.1276, 0.3698, 0.4027], ["P", 0.3793, 0.1255, 0.408], ["P", 0.1217, 0.8676, 0.4076], ["P", 0.3855, 0.6245, 0.4079], ["P", 0.6348, 0.3663, 0.406], ["P", 0.8825, 0.1251, 0.4085], ["P", 0.6218, 0.8674, 0.4088], ["P", 0.8838, 0.6429, 0.4132], ["Ga", 0.0, 0.249, 0.3622], ["In", 0.251, 0.9993, 0.3614], ["Ga", 0.9991, 0.7529, 0.3622], ["In", 0.2542, 0.5028, 0.3601], ["Ga", 0.5019, 0.2484, 0.3626], ["In", 0.7514, 0.0009, 0.3621], ["Ga", 0.4999, 0.7472, 0.3622], ["In", 0.7576, 0.5085, 0.363], ["P", 0.1144, 0.125, 0.316], ["P", 0.3856, 0.375, 0.316], ["P", 0.1144, 0.625, 0.316], ["P", 0.3856, 0.875, 0.316], ["P", 0.6144, 0.125, 0.316], ["P", 0.8856, 0.375, 0.316], ["P", 0.6144, 0.625, 0.316], ["P", 0.8856, 0.875, 0.316], ["Ga", 0.0, 0.0, 0.2709], ["In", 0.25, 0.25, 0.2709], ["Ga", 0.0, 0.5, 0.2709], ["In", 0.25, 0.75, 0.2709], ["Ga", 0.5, 0.0, 0.2709], ["In", 0.75, 0.25, 0.2709], ["Ga", 0.5, 0.5, 0.2709], ["In", 0.75, 0.75, 0.2709], ["P", 0.1144, 0.375, 0.2257], ["P", 0.3856, 0.125, 0.2257], ["P", 0.1144, 0.875, 0.2257], ["P", 0.3856, 0.625, 0.2257], ["P", 0.6144, 0.375, 0.2257], ["P", 0.8856, 0.125, 0.2257], ["P", 0.6144, 0.875, 0.2257], ["P", 0.8856, 0.625, 0.2257], ["Ga", 0.0, 0.25, 0.1806], ["In", 0.25, 0.0, 0.1806], ["Ga", 0.0, 0.75, 0.1806], ["In", 0.25, 0.5, 0.1806], ["Ga", 0.5, 0.25, 0.1806], ["In", 0.75, 0.0, 0.1806], ["Ga", 0.5, 0.75, 0.1806], ["In", 0.75, 0.5, 0.1806], ["P", 0.1144, 0.125, 0.1354], ["P", 0.3856, 0.375, 0.1354], ["P", 0.1144, 0.625, 0.1354], ["P", 0.3856, 0.875, 0.1354], ["P", 0.6144, 0.125, 0.1354], ["P", 0.8856, 0.375, 0.1354], ["P", 0.6144, 0.625, 0.1354], ["P", 0.8856, 0.875, 0.1354], ["Ga", 0.0039, 0.0008, 0.0928], ["In", 0.2536, 0.2486, 0.0872], ["Ga", 0.9999, 0.4969, 0.0927], ["In", 0.2558, 0.7506, 0.0905], ["Ga", 0.4936, 0.9985, 0.0907], ["In", 0.7532, 0.2511, 0.0888], ["Ga", 0.4996, 0.4996, 0.0891], ["In", 0.7502, 0.7492, 0.0901], ["P", 0.1146, 0.3908, 0.0436], ["P", 0.3825, 0.1094, 0.0423], ["P", 0.1307, 0.8927, 0.0493], ["P", 0.3848, 0.6279, 0.0413], ["P", 0.6134, 0.375, 0.0434], ["P", 0.9047, 0.1295, 0.0471], ["P", 0.6074, 0.8721, 0.045], ["P", 0.8914, 0.62, 0.0482], ["Ga", 0.021, 0.2523, 0.9981], ["In", 0.2224, 0.0204, 0.9871], ["Ga", 0.0059, 0.7659, 0.0146], ["In", 0.2106, 0.5531, 0.9983], ["Ga", 0.5156, 0.2233, 0.0012], ["In", 0.7547, 0.0006, 0.0114], ["Ga", 0.519, 0.735, 0.9979], ["In", 0.749, 0.5085, 0.0018], ["O", 0.7048, 0.9789, 0.8093], ["O", 0.0174, 0.391, 0.8889], ["O", 0.7652, 0.9581, 0.5014], ["O", 0.746, 0.5902, 0.7942], ["O", 0.225, 0.9382, 0.7906], ["O", 0.8972, 0.2857, 0.9608], ["Al", 0.0994, 0.93, 0.7568], ["Al", 0.4331, 0.7697, 0.8055], ["Al", 0.866, 0.3859, 0.9123], ["Al", 0.679, 0.6446, 0.6624], ["O", 0.7045, 0.249, 0.6938], ["O", 0.3368, 0.6442, 0.802], ["O", 0.0698, 0.9425, 0.9487], ["Al", 0.4657, 0.3007, 0.6403], ["Al", 0.8436, 0.6453, 0.9108], ["O", 0.0958, 0.202, 0.8419], ["Al", 0.3163, 0.4922, 0.7912], ["O", 0.7049, 0.716, 0.6118], ["Ga", 0.2191, 0.7448, 0.6795], ["Al", 0.3073, 0.4773, 0.6892], ["Al", 0.0954, 0.1208, 0.609], ["Al", 0.4251, 0.5764, 0.5325], ["Al", 0.3187, 0.1844, 0.5724], ["O", 0.8289, 0.7724, 0.8358], ["Al", 0.89, 0.522, 0.7024], ["O", 0.1196, 0.5818, 0.4797], ["O", 0.4256, 0.4038, 0.8118], ["Al", 0.7026, 0.688, 0.8362], ["O", 0.3423, 0.1802, 0.8106], ["O", 0.2929, 0.8947, 0.9398], ["O", 0.341, 0.6338, 0.6925], ["O", 0.7948, 0.4349, 0.7362], ["O", 0.8175, 0.4074, 0.8553], ["Al", 0.0932, 0.4235, 0.7607], ["O", 0.7305, 0.8211, 0.7569], ["Al", 0.9689, 0.7925, 0.8629], ["Al", 0.4174, 0.8659, 0.9049], ["O", 0.1064, 0.6501, 0.8117], ["O", 0.0378, 0.1925, 0.6571], ["Ga", 0.5702, 0.0635, 0.6133], ["O", 0.9102, 0.6239, 0.595], ["O", 0.7092, 0.3291, 0.7962], ["Al", 0.7193, 0.3381, 0.6484], ["O", 0.4772, 0.977, 0.8001], ["Al", 0.1175, 0.8879, 0.5369], ["O", 0.0309, 0.0743, 0.773], ["Al", 0.4744, 0.7081, 0.7052], ["O", 0.1254, 0.789, 0.8787], ["O", 0.2416, 0.8806, 0.5032], ["O", 0.8233, 0.3174, 0.607], ["O", 0.8798, 0.8568, 0.9966], ["O", 0.361, 0.6924, 0.5059], ["Al", 0.165, 0.493, 0.5226], ["Al", 0.5658, 0.6269, 0.9221], ["Al", 0.6794, 0.3235, 0.7423], ["O", 0.4195, 0.0681, 0.5868], ["O", 0.9559, 0.6236, 0.8737], ["O", 0.2448, 0.4634, 0.7411], ["O", 0.52, 0.973, 0.8933], ["O", 0.6018, 0.3081, 0.613], ["Al", 0.7224, 0.6703, 0.7453], ["Al", 0.7321, 0.2638, 0.8485], ["O", 0.0608, 0.3037, 0.7251], ["O", 0.1006, 0.1518, 0.4702], ["O", 0.8853, 0.1779, 0.5109], ["O", 0.8128, 0.657, 0.6989], ["O", 0.5299, 0.6362, 0.5688], ["O", 0.4365, 0.4001, 0.6798], ["O", 0.7423, 0.2726, 0.9063], ["O", 0.4685, 0.5254, 0.9045], ["O", 0.9508, 0.4479, 0.6578], ["Al", 0.3373, 0.0364, 0.7851], ["Al", 0.7046, 0.3057, 0.5673], ["O", 0.9523, 0.9463, 0.8424], ["O", 0.6957, 0.644, 0.8904], ["Al", 0.2358, 0.2709, 0.8379], ["O", 0.3082, 0.4836, 0.5468], ["O", 0.6613, 0.1591, 0.9863], ["O", 0.1525, 0.7799, 0.7311], ["O", 0.5351, 0.2501, 0.7514], ["Ga", 0.5811, 0.0262, 0.8452], ["O", 0.5804, 0.1153, 0.482], ["O", 0.4751, 0.8061, 0.7495], ["Al", 0.8368, 0.8861, 0.798], ["O", 0.4882, 0.7586, 0.9387], ["O", 0.1647, 0.9873, 0.5778], ["Al", 0.6019, 0.9111, 0.7675], ["Al", 0.499, 0.2457, 0.4987], ["O", 0.1079, 0.4964, 0.5758], ["Al", 0.3777, 0.8371, 0.5247], ["O", 0.2435, 0.0942, 0.6386], ["Al", 0.0632, 0.3415, 0.669], ["O", 0.6133, 0.029, 0.7264], ["Ga", 0.3064, 0.9503, 0.6075], ["O", 0.3004, 0.8841, 0.6644], ["O", 0.8234, 0.0388, 0.946], ["Al", 0.9926, 0.0868, 0.8258], ["O", 0.5512, 0.5391, 0.4987], ["O", 0.8391, 0.5163, 0.9427], ["O", 0.3658, 0.314, 0.5995], ["O", 0.6002, 0.6191, 0.716], ["O", 0.8745, 0.1886, 0.8391], ["Ga", 0.0754, 0.5266, 0.8568], ["O", 0.389, 0.8258, 0.5811], ["O", 0.6959, 0.1169, 0.5706], ["O", 0.7518, 0.7014, 0.5261], ["Al", 0.2592, 0.0232, 0.6873], ["Al", 0.8476, 0.4817, 0.6076], ["O", 0.874, 0.0891, 0.7158], ["O", 0.4133, 0.2433, 0.959], ["O", 0.4958, 0.1535, 0.661], ["O", 0.362, 0.1957, 0.5189], ["Al", 0.8115, 0.0301, 0.6033], ["O", 0.1863, 0.4092, 0.8131], ["O", 0.0802, 0.7506, 0.5552], ["O", 0.9708, 0.4091, 0.7991], ["O", 0.3573, 0.0731, 0.7288], ["Al", 0.5458, 0.7727, 0.6003], ["O", 0.5864, 0.1924, 0.8415], ["Al", 0.9175, 0.9191, 0.947], ["O", 0.2268, 0.5713, 0.8767], ["Al", 0.2316, 0.7066, 0.8446], ["O", 0.1684, 0.2409, 0.5807], ["Al", 0.0181, 0.1374, 0.7171], ["O", 0.8953, 0.7942, 0.9158], ["O", 0.2886, 0.3183, 0.8877], ["O", 0.5997, 0.9176, 0.5829], ["O", 0.4239, 0.3542, 0.4677], ["O", 0.1362, 0.3508, 0.505], ["O", 0.2622, 0.4416, 0.9512], ["O", 0.8492, 0.8986, 0.5761], ["O", 0.7164, 0.0369, 0.6465], ["Al", 0.4828, 0.2643, 0.8057], ["Al", 0.0101, 0.2637, 0.4939], ["Al", 0.8206, 0.7465, 0.5766], ["O", 0.6255, 0.623, 0.9754], ["Al", 0.6567, 0.5808, 0.5387], ["O", 0.1297, 0.6736, 0.6421], ["Ga", 0.6229, 0.997, 0.5283], ["O", 0.5767, 0.7576, 0.8221], ["Al", 0.0676, 0.644, 0.594], ["Al", 0.2752, 0.2856, 0.9445], ["O", 0.4944, 0.9154, 0.5004], ["Al", 0.2254, 0.3917, 0.5947], ["Al", 0.7748, 0.184, 0.949], ["Al", 0.4977, 0.1313, 0.7165], ["O", 0.9728, 0.832, 0.7706], ["O", 0.635, 0.3032, 0.5175], ["Al", 0.8145, 0.4485, 0.7971], ["O", 0.013, 0.5562, 0.7377], ["O", 0.3579, 0.8002, 0.8571], ["O", 0.1603, 0.1969, 0.9687], ["O", 0.7291, 0.4942, 0.6499], ["Al", 0.975, 0.3095, 0.8429], ["O", 0.0051, 0.9503, 0.5033], ["O", 0.9183, 0.378, 0.4721], ["O", 0.538, 0.7449, 0.6561], ["O", 0.9477, 0.0872, 0.5852], ["Al", 0.0526, 0.6961, 0.761], ["Al", 0.7368, 0.088, 0.6981], ["O", 0.1197, 0.0139, 0.7082], ["Al", 0.1551, 0.8204, 0.9323], ["O", 0.1993, 0.4114, 0.6526], ["Al", 0.8921, 0.0255, 0.5302], ["Al", 0.3289, 0.473, 0.9003], ["O", 0.1183, 0.7051, 0.9719], ["O", 0.7415, 0.4703, 0.5622]]}, "structure_after_r2scan": {"lattice_angstrom": [[11.355, 0.0, 0.0], [0.0, 11.355, 0.0], [0.0, 0.0, 31.44]], "sites_fractional": [["Ga", 0.0272, 0.0164, 0.4471], ["In", 0.2529, 0.2561, 0.4602], ["Ga", 0.0033, 0.4914, 0.4431], ["In", 0.2243, 0.7235, 0.4572], ["Ga", 0.5012, 0.001, 0.4457], ["In", 0.7578, 0.2512, 0.4631], ["Ga", 0.5007, 0.4809, 0.4435], ["In", 0.7608, 0.7902, 0.4656], ["P", 0.1242, 0.3683, 0.4019], ["P", 0.3765, 0.1255, 0.407], ["P", 0.1181, 0.866, 0.4069], ["P", 0.3832, 0.6247, 0.4074], ["P", 0.6331, 0.3649, 0.4056], ["P", 0.8803, 0.1238, 0.4077], ["P", 0.6176, 0.8656, 0.4078], ["P", 0.8817, 0.6422, 0.413], ["Ga", 0.9982, 0.2471, 0.3615], ["In", 0.249, 0.9972, 0.3612], ["Ga", 0.9973, 0.7506, 0.3616], ["In", 0.2528, 0.5015, 0.3601], ["Ga", 0.501, 0.2481, 0.3623], ["In", 0.7493, 0.9987, 0.362], ["Ga", 0.4976, 0.7456, 0.3615], ["In", 0.7565, 0.5073, 0.3631], ["P", 0.1144, 0.125, 0.316], ["P", 0.3856, 0.375, 0.316], ["P", 0.1144, 0.625, 0.316], ["P", 0.3856, 0.875, 0.316], ["P", 0.6144, 0.125, 0.316], ["P", 0.8856, 0.375, 0.316], ["P", 0.6144, 0.625, 0.316], ["P", 0.8856, 0.875, 0.316], ["Ga", 0.0, 0.0, 0.2709], ["In", 0.25, 0.25, 0.2709], ["Ga", 0.0, 0.5, 0.2709], ["In", 0.25, 0.75, 0.2709], ["Ga", 0.5, 0.0, 0.2709], ["In", 0.75, 0.25, 0.2709], ["Ga", 0.5, 0.5, 0.2709], ["In", 0.75, 0.75, 0.2709], ["P", 0.1144, 0.375, 0.2257], ["P", 0.3856, 0.125, 0.2257], ["P", 0.1144, 0.875, 0.2257], ["P", 0.3856, 0.625, 0.2257], ["P", 0.6144, 0.375, 0.2257], ["P", 0.8856, 0.125, 0.2257], ["P", 0.6144, 0.875, 0.2257], ["P", 0.8856, 0.625, 0.2257], ["Ga", 0.0, 0.25, 0.1806], ["In", 0.25, 0.0, 0.1806], ["Ga", 0.0, 0.75, 0.1806], ["In", 0.25, 0.5, 0.1806], ["Ga", 0.5, 0.25, 0.1806], ["In", 0.75, 0.0, 0.1806], ["Ga", 0.5, 0.75, 0.1806], ["In", 0.75, 0.5, 0.1806], ["P", 0.1144, 0.125, 0.1354], ["P", 0.3856, 0.375, 0.1354], ["P", 0.1144, 0.625, 0.1354], ["P", 0.3856, 0.875, 0.1354], ["P", 0.6144, 0.125, 0.1354], ["P", 0.8856, 0.375, 0.1354], ["P", 0.6144, 0.625, 0.1354], ["P", 0.8856, 0.875, 0.1354], ["Ga", 0.0016, 0.0028, 0.0924], ["In", 0.2508, 0.2511, 0.0869], ["Ga", 0.9984, 0.4977, 0.0924], ["In", 0.2527, 0.7534, 0.0904], ["Ga", 0.4908, 0.0003, 0.0903], ["In", 0.749, 0.2547, 0.0887], ["Ga", 0.4973, 0.5011, 0.0888], ["In", 0.7479, 0.7512, 0.0898], ["P", 0.1104, 0.3904, 0.0426], ["P", 0.3762, 0.1098, 0.0417], ["P", 0.1265, 0.8937, 0.0483], ["P", 0.3794, 0.629, 0.0409], ["P", 0.6073, 0.3755, 0.0423], ["P", 0.8998, 0.1318, 0.0468], ["P", 0.6024, 0.8722, 0.0442], ["P", 0.8875, 0.6197, 0.0475], ["Ga", 0.0131, 0.2528, 0.9968], ["In", 0.2153, 0.0209, 0.986], ["Ga", 0.0001, 0.7666, 0.0136], ["In", 0.2046, 0.5551, 0.9978], ["Ga", 0.5071, 0.2239, 0.9999], ["In", 0.7486, 0.0031, 0.0113], ["Ga", 0.5113, 0.7369, 0.9967], ["In", 0.741, 0.5122, 0.0013], ["O", 0.6923, 0.9829, 0.8076], ["O", 0.0049, 0.3935, 0.8871], ["O", 0.7596, 0.9567, 0.4994], ["O", 0.7335, 0.5942, 0.7929], ["O", 0.2104, 0.9437, 0.7891], ["O", 0.889, 0.288, 0.9595], ["Al", 0.0847, 0.9329, 0.7557], ["Al", 0.4204, 0.7706, 0.8039], ["Al", 0.8546, 0.3876, 0.9115], ["Al", 0.6686, 0.6476, 0.6611], ["O", 0.692, 0.2516, 0.6929], ["O", 0.3233, 0.6469, 0.8], ["O", 0.0599, 0.9438, 0.9475], ["Al", 0.456, 0.3011, 0.6393], ["Al", 0.8298, 0.6478, 0.9096], ["O", 0.0817, 0.2044, 0.8397], ["Al", 0.3032, 0.4949, 0.7897], ["O", 0.6969, 0.7178, 0.6107], ["Ga", 0.2085, 0.7457, 0.6789], ["Al", 0.2972, 0.4788, 0.6883], ["Al", 0.0876, 0.1213, 0.6083], ["Al", 0.4186, 0.5776, 0.5312], ["Al", 0.3118, 0.1853, 0.5702], ["O", 0.815, 0.7763, 0.8345], ["Al", 0.8773, 0.5244, 0.7015], ["O", 0.1161, 0.5786, 0.478], ["O", 0.4158, 0.4084, 0.8087], ["Al", 0.689, 0.6918, 0.835], ["O", 0.3291, 0.184, 0.8092], ["O", 0.2823, 0.8969, 0.9377], ["O", 0.3315, 0.635, 0.6906], ["O", 0.7814, 0.4378, 0.7349], ["O", 0.8045, 0.4103, 0.8542], ["Al", 0.0802, 0.4269, 0.7598], ["O", 0.7181, 0.825, 0.7554], ["Al", 0.9546, 0.7959, 0.8622], ["Al", 0.4063, 0.867, 0.9034], ["O", 0.0942, 0.6512, 0.8101], ["O", 0.0311, 0.1959, 0.6559], ["Ga", 0.5607, 0.0631, 0.6115], ["O", 0.9024, 0.6248, 0.5936], ["O", 0.6956, 0.3328, 0.795], ["Al", 0.7085, 0.3406, 0.6477], ["O", 0.4651, 0.9825, 0.7982], ["Al", 0.1129, 0.8859, 0.5355], ["O", 0.0113, 0.0752, 0.7711], ["Al", 0.4635, 0.7118, 0.7036], ["O", 0.112, 0.791, 0.8772], ["O", 0.236, 0.8809, 0.5016], ["O", 0.8131, 0.319, 0.6066], ["O", 0.873, 0.8575, 0.9962], ["O", 0.3582, 0.6944, 0.5041], ["Al", 0.1592, 0.4918, 0.5216], ["Al", 0.5535, 0.6279, 0.921], ["Al", 0.6653, 0.3267, 0.7413], ["O", 0.4099, 0.0683, 0.5856], ["O", 0.9414, 0.6269, 0.8721], ["O", 0.2312, 0.4678, 0.7394], ["O", 0.5071, 0.9747, 0.8913], ["O", 0.592, 0.3105, 0.6118], ["Al", 0.7106, 0.6743, 0.744], ["Al", 0.7185, 0.2676, 0.8476], ["O", 0.0486, 0.3061, 0.7244], ["O", 0.0974, 0.1501, 0.4689], ["O", 0.882, 0.1728, 0.5099], ["O", 0.8015, 0.6602, 0.6976], ["O", 0.5235, 0.6383, 0.5673], ["O", 0.4254, 0.4006, 0.6786], ["O", 0.7329, 0.2731, 0.9053], ["O", 0.4548, 0.5289, 0.9022], ["O", 0.9401, 0.4506, 0.6571], ["Al", 0.3244, 0.04, 0.784], ["Al", 0.6955, 0.3081, 0.5665], ["O", 0.9398, 0.9489, 0.841], ["O", 0.6824, 0.6463, 0.8889], ["Al", 0.2216, 0.2731, 0.8367], ["O", 0.3019, 0.4853, 0.5452], ["O", 0.653, 0.1601, 0.9853], ["O", 0.1391, 0.7826, 0.7296], ["O", 0.5228, 0.2509, 0.7502], ["Ga", 0.5685, 0.0299, 0.8437], ["O", 0.5784, 0.1159, 0.4796], ["O", 0.4625, 0.809, 0.748], ["Al", 0.8238, 0.8894, 0.7968], ["O", 0.4775, 0.7604, 0.9374], ["O", 0.1569, 0.9861, 0.5763], ["Al", 0.5893, 0.9143, 0.7664], ["Al", 0.4948, 0.2456, 0.4965], ["O", 0.1004, 0.4951, 0.5747], ["Al", 0.3718, 0.8388, 0.5236], ["O", 0.2331, 0.0927, 0.6378], ["Al", 0.0525, 0.3443, 0.6685], ["O", 0.6011, 0.0306, 0.7246], ["Ga", 0.2973, 0.9503, 0.6068], ["O", 0.2909, 0.8844, 0.6638], ["O", 0.8161, 0.0409, 0.9454], ["Al", 0.978, 0.0897, 0.8244], ["O", 0.5452, 0.5389, 0.4978], ["O", 0.8268, 0.5187, 0.9411], ["O", 0.3566, 0.3142, 0.5982], ["O", 0.5891, 0.6229, 0.7145], ["O", 0.8606, 0.1918, 0.8371], ["Ga", 0.0611, 0.5302, 0.8561], ["O", 0.3808, 0.8263, 0.58], ["O", 0.687, 0.1173, 0.5692], ["O", 0.7456, 0.7015, 0.525], ["Al", 0.2476, 0.0231, 0.6865], ["Al", 0.8383, 0.4835, 0.6068], ["O", 0.8639, 0.0903, 0.7106], ["O", 0.405, 0.2445, 0.9574], ["O", 0.4858, 0.1541, 0.6595], ["O", 0.3585, 0.1956, 0.5172], ["Al", 0.8035, 0.0324, 0.6026], ["O", 0.1746, 0.4104, 0.8113], ["O", 0.0761, 0.7477, 0.5532], ["O", 0.9573, 0.4128, 0.7978], ["O", 0.3451, 0.0754, 0.7275], ["Al", 0.5376, 0.7742, 0.5988], ["O", 0.5733, 0.1964, 0.8403], ["Al", 0.908, 0.92, 0.9466], ["O", 0.2137, 0.5727, 0.875], ["Al", 0.2183, 0.7086, 0.8432], ["O", 0.161, 0.2395, 0.579], ["Al", 0.0065, 0.1397, 0.7153], ["O", 0.8816, 0.7965, 0.9149], ["O", 0.2763, 0.3203, 0.8863], ["O", 0.5911, 0.9177, 0.5808], ["O", 0.4196, 0.3527, 0.4651], ["O", 0.1299, 0.3498, 0.5038], ["O", 0.2522, 0.4432, 0.95], ["O", 0.8402, 0.9003, 0.5745], ["O", 0.7046, 0.0381, 0.6448], ["Al", 0.47, 0.2676, 0.8044], ["Al", 0.0056, 0.2601, 0.4933], ["Al", 0.8121, 0.7476, 0.5755], ["O", 0.6144, 0.6225, 0.974], ["Al", 0.6499, 0.5817, 0.5376], ["O", 0.1203, 0.6758, 0.6407], ["Ga", 0.6185, 0.9968, 0.5266], ["O", 0.5642, 0.762, 0.8201], ["Al", 0.0599, 0.6431, 0.5926], ["Al", 0.2664, 0.2871, 0.9434], ["O", 0.4886, 0.9168, 0.4989], ["Al", 0.2157, 0.39, 0.5942], ["Al", 0.7665, 0.1857, 0.9484], ["Al", 0.4854, 0.1328, 0.7151], ["O", 0.959, 0.8337, 0.769], ["O", 0.6292, 0.3029, 0.5164], ["Al", 0.8009, 0.4521, 0.7961], ["O", 1.0, 0.5591, 0.7365], ["O", 0.3453, 0.8016, 0.8554], ["O", 0.1525, 0.197, 0.9673], ["O", 0.7187, 0.497, 0.6486], ["Al", 0.961, 0.3124, 0.8414], ["O", 0.9995, 0.9467, 0.5022], ["O", 0.9133, 0.3733, 0.4707], ["O", 0.5278, 0.747, 0.6544], ["O", 0.9409, 0.0864, 0.5849], ["Al", 0.04, 0.6986, 0.7598], ["Al", 0.724, 0.0899, 0.6964], ["O", 0.1078, 0.016, 0.7071], ["Al", 0.1448, 0.8224, 0.9309], ["O", 0.1892, 0.4125, 0.6516], ["Al", 0.8862, 0.0208, 0.5294], ["Al", 0.3156, 0.4751, 0.8991], ["O", 0.1118, 0.7068, 0.9703], ["O", 0.7346, 0.4712, 0.5609]]}, "definitions": "The barrier for holes is the channel's valence edge less the insulator's, and that for electrons is the insulator's conduction edge less the channel's. By our own rule, the glass's valence edge passes over one filled level for every 20 anions, which in oxides usually puts it 0.2 to 0.7 eV under the highest, and with nitrogen can put it further. Its conduction edge passes over up to as many empty levels that are spread over fewer than ten atoms.", "run_times": ["r²SCAN and HSE06 on the channel's crystal in our DFT code (8 atoms): 85 s on 16 vCPUs (Intel Xeon).", "melt, quench and vibrations of the glass with PET-MAD, 6 runs (125 atoms): 2,882 to 3,469 s each on 4 vCPUs (AMD EPYC).", "r²SCAN relaxation of the glass in our DFT code, 6 runs (125 atoms): 82 to 259 s each on 16 vCPUs (AMD EPYC).", "levels of the glass in our DFT code, once with HSE06 and twice with dielectric-dependent PBE0, 6 runs (125 atoms): 186 to 327 s each on 16 vCPUs (AMD EPYC).", "melt and quench of the insulator on the channel with PET-MAD, 10 runs (255 atoms): 590 to 1,757 s each on 16 vCPUs (AMD EPYC, Intel Xeon).", "r²SCAN relaxation of the stack in our DFT code, 10 runs (255 atoms): 200 to 694 s each on 16 vCPUs (AMD EPYC, Intel Xeon)."]}